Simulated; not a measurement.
{"formula": "Ba4Ge3S9Cl2", "space_group": "P6_3", "property": "an insulator's band gap by Slater's half-occupation idea, a semilocal stand-in for GW", "method": {"name": "the DFT-1/2 method, starting from the crystal as relaxed in r²SCAN+rVV10", "program": "VASP 6.6.1; Quantum ESPRESSO 7.5 for the free atoms' tabulated potentials", "run_in": "PBEsol-1/2", "in_general": "Ferreira, Marques and Teles's method (2008) adds to PBEsol the change in an atom's potential on losing half an electron, cut off to give the widest gap. It is self-consistent, without spin–orbit coupling. Against Tran and Blaha's measured gaps (2017), ours average 0.3 eV too wide for 32 semiconductors (at worst 1.0), and too narrow for five wide-gap oxides (0.5), seven wide-gap halides (1.0), and copper(I) oxide and halides (0.9). Quantum ESPRESSO's atomic code gives that change in the potential, and VASP the levels. Our own scripts trim the change, add it to the PAW data, choose the shells and radii, and find the band edges.", "caveats": ["Its base functional and its rule for d shells were kept here partly because the alternatives overshot measured gaps further, and this crystal may have been among those compared."]}, "values": {"band_gap_in_PBEsol-1/2_in_eV": 3.29, "excess_of_the_least_direct_gap_over_the_band_gap_in_PBEsol-1/2_in_eV": 0.09}, "structure": {"cell": {"a": 9.787, "c": 12.058}, "sites": [["Ba", "2b", "1/3", "2/3", 0], ["Ba", "6c", 0.076, 0.3294, 0.6836], ["Ge", "6c", 0.1154, 0.4459, 0.3524], ["S", "6c", 0.0707, 0.7535, 0.9393], ["S", "6c", 0.0863, 0.4241, 0.1738], ["S", "6c", 0.1147, 0.6635, 0.4164], ["Cl", "2a", 0, 0, 0.2196], ["Cl", "2b", "1/3", "2/3", 0.7411]], "relaxed_in": "r²SCAN+rVV10", "starting_structure": "a measured one from the Crystallography Open Database"}, "notes_on_the_results": {"notes": ["Band gap in PBEsol-1/2, by VASP, on the structure that r²SCAN+rVV10 gave: 3.29 eV, indirect, from M to Γ. The least direct gap is 3.38 eV, at Γ.", "In plain PBEsol, the valence top's projection on the atoms' orbitals is 89% S p. Cl 3p held at least a quarter of the top at a later stage, once another shell had been corrected. Half an electron was taken from each of S 3p and Cl 3p.", "The radii were scanned on a coarser k-mesh, where plain PBEsol gives a gap of 2.58 eV. Each shell was scanned with the other kept shells corrected. With S 3p's potential cut off at 1.54, 1.80 and 2.11 Å, the gap is 3.16, 3.30 and 3.16 eV, against 2.63 without it, so 1.81 Å was taken, at the peak of a curve through those. With Cl 3p's potential cut off at 2.36 and 2.76 Å, the gap is 3.28 and 3.29 eV, against 2.82 without it, so 2.76 Å was taken, though that is the largest radius that was tried.", "With the correction, the projection is 94% S p at the valence top, and 41% Ge s, 38% S p and 15% S s at the conduction bottom.", "Band gap in r²SCAN+rVV10 itself, by our DFT code in the ground state: 3.05 eV, indirect, from M to Γ."]}, "run_times": {"this_calculation": ["VASP, PBEsol-1/2 ground state and band-edge search, with the coarser runs that choose the correction (36 atoms, 18 k-points): 95 min on 16 vCPUs (AMD EPYC)."]}}